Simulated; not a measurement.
{"series": "Core levels after adsorption of CO on hydroxylated crystalline oxides", "what_changes": "the oxide", "about": "These values are gathered from the members' own records, and the series may have further members that aren't given here. A pair of members is compared in the methods that have both. The methods disagree on it if two put it in opposite orders, each by more than any stated margin, and it's otherwise too close to tell if one is within that margin. Signs are counted likewise. A percentage is null where the mean size is within the margin. Agreement between methods doesn't show that they're right.", "quantities": [{"quantity": "O 1s binding energy from the clean face's vacuum level, in eV", "methods_and_checks": ["Plane-wave PAW DFT in VASP 6.6.1, as the difference of total energies with and without a core hole, corrected on a surface for the hole's periodic images. Each functional takes the same structure, which r²SCAN+rVV10 in our DFT code relaxed, mostly from a learned potential's proposal. Each element's binding energies are tied to one measured line, so the functionals' agreement on their size shows little, and it's their changes between members that test them. The runs have a frozen core, and on our test molecules r²SCAN's 2p shifts of Al, Si, P and S were on average 6 to 7% larger than all-electron PySCF's, by up to 0.6 eV, and some metals' were off by as large a share or more. A small shift whose initial- and final-state parts nearly cancel can be off by a larger one. A member with unlike atoms of an element gives the sort that its note names. Unless the quantity names an element, that atom can be of another element from one member to the next, as the one that binds comes first. Outside metals each face has its own zero, its vacuum level, so a change of binding energy between faces includes that of their potentials, and spectra wouldn't show it as it stands. Members can differ in their site and coverage, and their own records have the known errors."], "members": [{"member": "hydroxylated wurtzite ZnO(0001), with 5.6 bridging OH per nm²", "note": "1s of O in CO, bonded to C, and to Zn of the surface; its own record has a doubt", "r²SCAN": 534.31, "HSE06": 534.15, "PBEsol": 534.55}, {"member": "hydroxylated monoclinic ZrO₂(-111), with 4.5 bridging OH per nm²", "note": "1s of O in CO, bonded to C; its own record has a doubt; its sort is unchecked against measurements. Its energy was slow to settle, probably as electrons drifted into a level that the hole pulls down, so every functional's value may include some or all of that transfer.", "r²SCAN": 540.25, "HSE06": 540.6, "PBEsol": 540.1}, {"member": "hydroxylated monoclinic HfO₂(-111), with 2.3 terminal OH and 2.3 bridging OH per nm²", "note": "1s of O in CO, bonded to C; its own record has a doubt; its sort is unchecked against measurements. Its energy was slow to settle, probably as electrons drifted into a level that the hole pulls down, so every functional's value may include some or all of that transfer.", "r²SCAN": 540.46, "HSE06": 540.78, "PBEsol": 540.32}], "agreement": {"margin": 0.1, "all methods": {"on_each_member's_sign": {"agree": 3, "disagree": 0}, "on_each_pair's_order": {"agree": 3, "disagree": 0}}, "HSE06 against r²SCAN": {"on_each_member's_sign": {"agree": 3, "disagree": 0}, "on_each_pair's_order": {"agree": 3, "disagree": 0}, "mean_difference": 0.17, "mean_absolute_difference_as_percent_of_the_mean_size": 0.1, "mean_absolute_difference_in_changes_between_members_as_percent_of_their_mean_size": 8.3}, "PBEsol against r²SCAN": {"on_each_member's_sign": {"agree": 3, "disagree": 0}, "on_each_pair's_order": {"agree": 3, "disagree": 0}, "mean_difference": -0.0167, "mean_absolute_difference_as_percent_of_the_mean_size": 0.0, "mean_absolute_difference_in_changes_between_members_as_percent_of_their_mean_size": 6.3}}}, {"quantity": "shift from free CO's O bonded to C, in eV", "methods_and_checks": ["Plane-wave PAW DFT in VASP 6.6.1, as the difference of total energies with and without a core hole, corrected on a surface for the hole's periodic images. Each functional takes the same structure, which r²SCAN+rVV10 in our DFT code relaxed, mostly from a learned potential's proposal. Each element's binding energies are tied to one measured line, so the functionals' agreement on their size shows little, and it's their changes between members that test them. The runs have a frozen core, and on our test molecules r²SCAN's 2p shifts of Al, Si, P and S were on average 6 to 7% larger than all-electron PySCF's, by up to 0.6 eV, and some metals' were off by as large a share or more. A small shift whose initial- and final-state parts nearly cancel can be off by a larger one. A member with unlike atoms of an element gives the sort that its note names. Unless the quantity names an element, that atom can be of another element from one member to the next, as the one that binds comes first. Outside metals each face has its own zero, its vacuum level, so a change of binding energy between faces includes that of their potentials, and spectra wouldn't show it as it stands. Members can differ in their site and coverage, and their own records have the known errors."], "members": [{"member": "hydroxylated wurtzite ZnO(0001), with 5.6 bridging OH per nm²", "note": "1s of O in CO, bonded to C, and to Zn of the surface; counted from free CO's O bonded to C; its own record has a doubt", "r²SCAN": -8.34, "HSE06": -8.46, "PBEsol": -8.19}, {"member": "hydroxylated monoclinic ZrO₂(-111), with 4.5 bridging OH per nm²", "note": "1s of O in CO, bonded to C; counted from free CO's O bonded to C; its own record has a doubt; its sort is unchecked against measurements. Its energy was slow to settle, probably as electrons drifted into a level that the hole pulls down, so every functional's value may include some or all of that transfer.", "r²SCAN": -2.4, "HSE06": -2.01, "PBEsol": -2.64}, {"member": "hydroxylated monoclinic HfO₂(-111), with 2.3 terminal OH and 2.3 bridging OH per nm²", "note": "1s of O in CO, bonded to C; counted from free CO's O bonded to C; its own record has a doubt; its sort is unchecked against measurements. Its energy was slow to settle, probably as electrons drifted into a level that the hole pulls down, so every functional's value may include some or all of that transfer.", "r²SCAN": -2.19, "HSE06": -1.82, "PBEsol": -2.42}], "agreement": {"margin": 0.1, "all methods": {"on_each_member's_sign": {"agree": 3, "disagree": 0}, "on_each_pair's_order": {"agree": 3, "disagree": 0}}, "HSE06 against r²SCAN": {"on_each_member's_sign": {"agree": 3, "disagree": 0}, "on_each_pair's_order": {"agree": 3, "disagree": 0}, "mean_difference": 0.213, "mean_absolute_difference_as_percent_of_the_mean_size": 6.8, "mean_absolute_difference_in_changes_between_members_as_percent_of_their_mean_size": 8.3}, "PBEsol against r²SCAN": {"on_each_member's_sign": {"agree": 3, "disagree": 0}, "on_each_pair's_order": {"agree": 3, "disagree": 0}, "mean_difference": -0.107, "mean_absolute_difference_as_percent_of_the_mean_size": 4.8, "mean_absolute_difference_in_changes_between_members_as_percent_of_their_mean_size": 6.3}}}, {"quantity": "C 1s binding energy from the clean face's vacuum level, in eV", "methods_and_checks": ["Plane-wave PAW DFT in VASP 6.6.1, as the difference of total energies with and without a core hole, corrected on a surface for the hole's periodic images. Each functional takes the same structure, which r²SCAN+rVV10 in our DFT code relaxed, mostly from a learned potential's proposal. Each element's binding energies are tied to one measured line, so the functionals' agreement on their size shows little, and it's their changes between members that test them. The runs have a frozen core, and on our test molecules r²SCAN's 2p shifts of Al, Si, P and S were on average 6 to 7% larger than all-electron PySCF's, by up to 0.6 eV, and some metals' were off by as large a share or more. A small shift whose initial- and final-state parts nearly cancel can be off by a larger one. A member with unlike atoms of an element gives the sort that its note names. Unless the quantity names an element, that atom can be of another element from one member to the next, as the one that binds comes first. Outside metals each face has its own zero, its vacuum level, so a change of binding energy between faces includes that of their potentials, and spectra wouldn't show it as it stands. Members can differ in their site and coverage, and their own records have the known errors."], "members": [{"member": "hydroxylated wurtzite ZnO(0001), with 5.6 bridging OH per nm²", "note": "1s of C in CO, bonded to O, and to O and Zn of the surface; its own record has a doubt", "r²SCAN": 289.99, "HSE06": 290.13, "PBEsol": 290.11}, {"member": "hydroxylated monoclinic ZrO₂(-111), with 4.5 bridging OH per nm²", "note": "1s of C in CO, bonded to O, and to Zr of the surface; its own record has a doubt; its sort is unchecked against measurements. Its energy was slow to settle, probably as electrons drifted into a level that the hole pulls down, so every functional's value may include some or all of that transfer.", "r²SCAN": 293.19, "HSE06": 294.01, "PBEsol": 293.05}, {"member": "hydroxylated monoclinic HfO₂(-111), with 2.3 terminal OH and 2.3 bridging OH per nm²", "note": "1s of C in CO, bonded to O, and to Hf of the surface; its own record has a doubt; its sort is unchecked against measurements. Its energy was slow to settle, probably as electrons drifted into a level that the hole pulls down, so every functional's value may include some or all of that transfer.", "r²SCAN": 293.53, "HSE06": 294.31, "PBEsol": 293.38}], "agreement": {"margin": 0.1, "all methods": {"on_each_member's_sign": {"agree": 3, "disagree": 0}, "on_each_pair's_order": {"agree": 3, "disagree": 0}}, "HSE06 against r²SCAN": {"on_each_member's_sign": {"agree": 3, "disagree": 0}, "on_each_pair's_order": {"agree": 3, "disagree": 0}, "mean_difference": 0.58, "mean_absolute_difference_as_percent_of_the_mean_size": 0.2, "mean_absolute_difference_in_changes_between_members_as_percent_of_their_mean_size": 19.2}, "PBEsol against r²SCAN": {"on_each_member's_sign": {"agree": 3, "disagree": 0}, "on_each_pair's_order": {"agree": 3, "disagree": 0}, "mean_difference": -0.0567, "mean_absolute_difference_as_percent_of_the_mean_size": 0.0, "mean_absolute_difference_in_changes_between_members_as_percent_of_their_mean_size": 7.6}}}, {"quantity": "shift from free CO's C bonded to O, in eV", "methods_and_checks": ["Plane-wave PAW DFT in VASP 6.6.1, as the difference of total energies with and without a core hole, corrected on a surface for the hole's periodic images. Each functional takes the same structure, which r²SCAN+rVV10 in our DFT code relaxed, mostly from a learned potential's proposal. Each element's binding energies are tied to one measured line, so the functionals' agreement on their size shows little, and it's their changes between members that test them. The runs have a frozen core, and on our test molecules r²SCAN's 2p shifts of Al, Si, P and S were on average 6 to 7% larger than all-electron PySCF's, by up to 0.6 eV, and some metals' were off by as large a share or more. A small shift whose initial- and final-state parts nearly cancel can be off by a larger one. A member with unlike atoms of an element gives the sort that its note names. Unless the quantity names an element, that atom can be of another element from one member to the next, as the one that binds comes first. Outside metals each face has its own zero, its vacuum level, so a change of binding energy between faces includes that of their potentials, and spectra wouldn't show it as it stands. Members can differ in their site and coverage, and their own records have the known errors."], "members": [{"member": "hydroxylated wurtzite ZnO(0001), with 5.6 bridging OH per nm²", "note": "1s of C in CO, bonded to O, and to O and Zn of the surface; counted from free CO's C bonded to O; its own record has a doubt", "r²SCAN": -6.35, "HSE06": -6.38, "PBEsol": -6.27}, {"member": "hydroxylated monoclinic ZrO₂(-111), with 4.5 bridging OH per nm²", "note": "1s of C in CO, bonded to O, and to Zr of the surface; counted from free CO's C bonded to O; its own record has a doubt; its sort is unchecked against measurements. Its energy was slow to settle, probably as electrons drifted into a level that the hole pulls down, so every functional's value may include some or all of that transfer.", "r²SCAN": -3.15, "HSE06": -2.5, "PBEsol": -3.34}, {"member": "hydroxylated monoclinic HfO₂(-111), with 2.3 terminal OH and 2.3 bridging OH per nm²", "note": "1s of C in CO, bonded to O, and to Hf of the surface; counted from free CO's C bonded to O; its own record has a doubt; its sort is unchecked against measurements. Its energy was slow to settle, probably as electrons drifted into a level that the hole pulls down, so every functional's value may include some or all of that transfer.", "r²SCAN": -2.81, "HSE06": -2.2, "PBEsol": -3.01}], "agreement": {"margin": 0.1, "all methods": {"on_each_member's_sign": {"agree": 3, "disagree": 0}, "on_each_pair's_order": {"agree": 3, "disagree": 0}}, "HSE06 against r²SCAN": {"on_each_member's_sign": {"agree": 3, "disagree": 0}, "on_each_pair's_order": {"agree": 3, "disagree": 0}, "mean_difference": 0.41, "mean_absolute_difference_as_percent_of_the_mean_size": 10.5, "mean_absolute_difference_in_changes_between_members_as_percent_of_their_mean_size": 19.2}, "PBEsol against r²SCAN": {"on_each_member's_sign": {"agree": 3, "disagree": 0}, "on_each_pair's_order": {"agree": 3, "disagree": 0}, "mean_difference": -0.103, "mean_absolute_difference_as_percent_of_the_mean_size": 3.8, "mean_absolute_difference_in_changes_between_members_as_percent_of_their_mean_size": 7.9}}}, {"quantity": "shift from the substrate's own line, of a surface atom that the species has changed, in eV", "methods_and_checks": ["Plane-wave PAW DFT in VASP 6.6.1, as the difference of total energies with and without a core hole, corrected on a surface for the hole's periodic images. Each functional takes the same structure, which r²SCAN+rVV10 in our DFT code relaxed, mostly from a learned potential's proposal. Each element's binding energies are tied to one measured line, so the functionals' agreement on their size shows little, and it's their changes between members that test them. The runs have a frozen core, and on our test molecules r²SCAN's 2p shifts of Al, Si, P and S were on average 6 to 7% larger than all-electron PySCF's, by up to 0.6 eV, and some metals' were off by as large a share or more. A small shift whose initial- and final-state parts nearly cancel can be off by a larger one. A member with unlike atoms of an element gives the sort that its note names. Unless the quantity names an element, that atom can be of another element from one member to the next, as the one that binds comes first. Outside metals each face has its own zero, its vacuum level, so a change of binding energy between faces includes that of their potentials, and spectra wouldn't show it as it stands. Members can differ in their site and coverage, and their own records have the known errors."], "members": [{"member": "hydroxylated wurtzite ZnO(0001), with 5.6 bridging OH per nm²", "note": "2p3/2 of surface Zn bonded to 3 O, and to O of the species; its own record has a doubt. Its polar slab has a field that, by a PBEsol test of one ending, lowers the top's lines against the substrate's own by roughly 0.2 eV, which can be most of a shift.", "r²SCAN": 0.4, "HSE06": 0.39, "PBEsol": 0.4}, {"member": "hydroxylated monoclinic ZrO₂(-111), with 4.5 bridging OH per nm²", "note": "3d5/2 of surface Zr bonded to 6 O, and to C of the species; its sort is unchecked against measurements", "r²SCAN": -0.22, "HSE06": -0.23, "PBEsol": -0.2}, {"member": "hydroxylated monoclinic HfO₂(-111), with 2.3 terminal OH and 2.3 bridging OH per nm²", "note": "4f7/2 of surface Hf bonded to 6 O, and to C of the species; its sort is unchecked against measurements", "r²SCAN": -0.15, "HSE06": -0.15, "PBEsol": -0.15}], "agreement": {"margin": 0.1, "all methods": {"on_each_member's_sign": {"agree": 3, "disagree": 0}, "on_each_pair's_order": {"agree": 2, "disagree": 0, "too_close_to_tell": 1}}, "HSE06 against r²SCAN": {"on_each_member's_sign": {"agree": 3, "disagree": 0}, "on_each_pair's_order": {"agree": 2, "disagree": 0, "too_close_to_tell": 1}, "mean_difference": -0.00667, "mean_absolute_difference_as_percent_of_the_mean_size": 2.6, "mean_absolute_difference_in_changes_between_members_as_percent_of_their_mean_size": 1.6}, "PBEsol against r²SCAN": {"on_each_member's_sign": {"agree": 3, "disagree": 0}, "on_each_pair's_order": {"agree": 2, "disagree": 0, "too_close_to_tell": 1}, "mean_difference": 0.00667, "mean_absolute_difference_as_percent_of_the_mean_size": 2.6, "mean_absolute_difference_in_changes_between_members_as_percent_of_their_mean_size": 3.2}}}]}